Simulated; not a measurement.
{"formula": "Li4AlRhO6", "space_group": "C2", "property": "band gap", "method": {"name": "HSE06, without phonons or spin–orbit coupling", "program": "dft", "known_error": "In our one test on a magnet of a 4d or 5d metal HSE06's gap was about 2 eV wider than the measured one, and in 44 magnetic insulators of 3d metals it missed by 0.7 eV on average."}, "notes": ["The least direct gap is taken within one spin.", "HSE06's band edges were sought on its k-mesh, at points where the ground state's bands lie at or near their edges, and where its own levels pointed to a narrower gap. So a place that symmetry doesn't fix is usually taken from those bands, and is only rough.", "Coordinates of k are in the reciprocal axes of the conventional cell.", "The remaining notes are on the crystal's structure and ground state.", "Without a U, r²SCAN can turn an insulating oxide or halide with moments into a metal.", "r²SCAN can give a metal moments that are too large, or that the real one lacks, and can choose the wrong order."], "caution": "Some of these results are doubtful; see the notes after them.", "values": {"band_gap_eV": 1.03, "gap_type": "indirect", "valence_top_at": "near k = (0.33, 1, −0.33)", "conduction_bottom_at": "zone-boundary point k = (0.5, 0.5, −0.5)", "least_direct_gap_eV": 1.15, "least_direct_gap_at": "zone-boundary point k = (0.5, 0.5, −0.5)"}, "structure": {"cell": {"a": 4.988, "b": 8.622, "c": 5.026, "beta": 109.63}, "sites": [["Li", "2a", 0, 0, 0], ["Li", "2a", 0, 0.3196, 0], ["Li", "2a", 0, 0.6646, 0], ["Li", "2b", 0, 0.1612, 0.5], ["Al", "2b", 0, 0.4942, 0.5], ["Rh", "2b", 0, 0.8285, 0.5], ["O", "4c", 0.2214, 0.6566, 0.7286], ["O", "4c", 0.24, 0.4852, 0.2745], ["O", "4c", 0.2475, 0.3405, 0.7266]], "relaxed_in": "r²SCAN", "starting_structure": "a calculated one from the Open Quantum Materials Database"}, "ground_state": {"method": "r²SCAN", "program": "dft", "energy_above_hull_meV_per_atom": 11, "band_gap_eV": 0.0, "magnetic_order": "ferromagnetic"}, "notes_on_the_results": {"notes": ["Both edges belong to the minority spin.", "HSE06 can hold up moments and open a false gap in a compound of a 4d or 5d metal that is really a metal, as many ruthenates and molybdates are.", "The structure was relaxed as a metal's, since r²SCAN leaves it no gap.", "The remaining notes are on the crystal's structure and ground state.", "The ground state leaves out spin–orbit coupling, which is strong on Rh, and can change or remove the moments, and with them the order and any gap."]}, "run_times": {"this_property": ["HSE06 single point with band energies (12 atoms, 180 k-points, bands at 12 k-points, spin-polarised): 74 s on 16 vCPUs (AMD EPYC)."]}}